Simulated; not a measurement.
{"formula": "CaMgGe2O6", "space_group": "C2/c", "property": "point defect", "of": {"defect": "Al on Ge's site"}, "method": {"name": "r²SCAN supercell at one k-point, searched from several starting structures in PBEsol, relaxed in VASP, given its energies by single points in our DFT code, corrected for its size, and set against HSE06's band edges", "program": "VASP 6.6.1 for the supercells' structures, with our DFT code for their energies, our DFT code for the band edges and the permittivity, and pydefect 0.10.1 for the correction", "known_error": "Twenty-four acceptors' levels were 0.26 eV from measured ones on average, and mostly too deep; formation energies were 0.5 eV off for Schottky and Frenkel pairs, nearly all in halides, and a like calculation of neutral oxygen vacancies was 0.8 eV off. All those tests but the oxygen vacancies' had VASP's energies for the supercells, and not our DFT code's. The cells weren't relaxed again in our DFT code, which would usually change the energies only slightly. A capture's relaxation and emission peak are more sensitive to that."}, "notes": ["Charges from +3 to −1 were calculated, in a supercell of 80 atoms whose images lie 10.1 Å apart. There, at one mean-value k-point, away from Γ, VASP relaxed 15 defect structures with PBEsol, and then, with r²SCAN, the best at each charge that the defect held. A relaxation stops, often at its first step in the second functional, once it is predicted to gain under 4 meV more in the first or 8 meV in the second, and that gain is counted. One that runs out of steps may have up to 50 meV left. The size correction (after Kumagai and Oba) uses a static permittivity of 8.4 to 9.5 by axis.", "The remaining notes are on the crystal's structure and ground state.", "The gap in r²SCAN is typically 20 to 30% too narrow, by our tests."], "caution": "Some of these results are doubtful; see the notes after them.", "values": {"host_band_gap_eV": 5.17, "stable_charges": null, "transition_levels": [{"charges": "+2/0", "above_valence_band_eV": null, "below_conduction_band_eV": null}, {"charges": "0/-1", "above_valence_band_eV": 1.4, "below_conduction_band_eV": 3.77}], "formation_energy_with_fermi_level_at_valence_band_top_eV": {"+2": null, "+1": null, "0": 2.26, "-1": 3.66}, "formation_energy_with_fermi_level_in_mid_gap_eV": 1.07, "growth_for_these_energies": {"favours_the_defect": "most", "chemical_potentials_from_elements_at_0_K_eV": {"Al": -7.07, "Ge": -3.64}, "in_equilibrium_with": ["O₂ gas at 1000 K and 1 bar", "solid Mg₂GeO₄ from the Materials Project", "solid Ca₂GeO₄ from the Materials Project", "solid Ca₃Al₂Ge₃O₁₂ from the Materials Project"]}, "unpaired_electrons": {"+2": null, "0": 1, "-1": 0}, "capture_of_a_carrier": {"charge_before": 0, "captures": "electron", "zero_phonon_line_eV": 3.77, "relaxation_energy_eV": null, "mean_phonon_energy_meV": null, "huang_rhys_factor": null, "classical_barrier_to_nonradiative_capture_eV": null, "emission_peak_if_radiative_eV": null, "emission_width_at_300_K_eV": null}}, "structure": {"cell": {"a": 10.124, "b": 8.95, "c": 5.432, "beta": 105.28}, "sites": [["Ca", "4e", 0, 0.1949, 0.25], ["Mg", "4e", 0, 0.5886, 0.25], ["Ge", "8f", 0.2156, 0.0991, 0.7727], ["O", "8f", 0.1081, 0.4089, 0.1333], ["O", "8f", 0.1355, 0.2633, 0.6591], ["O", "8f", 0.1411, 0.0286, 0.0144]], "relaxed_in": "r²SCAN", "starting_structure": "a calculated one from the Materials Cloud three-dimensional crystals database, as copied in the data set Massive Atomic Diversity"}, "ground_state": {"method": "r²SCAN", "program": "our DFT code", "energy_above_hull_meV_per_atom": 0, "magnetic_order": "none"}, "notes_on_the_results": {"notes": ["Aligned by the mean electrostatic potential, HSE06's valence-band top lies 0.80 eV below r²SCAN's, and its conduction-band bottom 0.31 eV above r²SCAN's, whose gap is 4.07 eV with the supercell's settings. Unless it is said below, a deep level stays put while those edges move, so its depth changes by that edge's shift.", "The formation energies and levels are from single points in our DFT code with r²SCAN, at the same k-point, on the structures that VASP relaxed: the perfect cell's and the defect's at charges of +3, +2, +1, 0 and −1. The elements' energies are our DFT code's too, as the chemical potentials are. The structures, the spins, the orbitals that decide which states count and the relaxation that follows a capture are VASP's. So are r²SCAN's own gap and band edges above, and the energy by which the perfect crystal traps a carrier, which therefore compares only roughly with the energies here.", "At a charge of −1, it has 4 O at 1.72 to 1.80 Å, where Ge had 4 O at 1.71 to 1.81 Å. At a charge of 0, with one unpaired electron and 70% of the atoms' spin on one O, it has 4 O at 1.71 to 1.79 Å, where Ge had 4 O at 1.71 to 1.81 Å. At a charge of +2, with one unpaired electron and 74% of the atoms' spin on two O, it has 5 O at 1.73 to 2.03 Å, where Ge had 4 O at 1.71 to 1.81 Å, and lies 1.1 Å off the site, and one O atom has moved 1.7 Å off its site.", "At a charge of 0 the defect can capture an electron from the conduction-band bottom, which frees 3.77 eV. The energy that the atoms then give to phonons is too sensitive to the small forces that were left on the initial structure, so it isn't given, and nor is what follows from it. Any error in HSE06's gap passes into these energies.", "O₂ is taken as no richer than at 1000 K and 1 bar, and all else is at 0 K. With the Fermi level less than 1.51 eV below the conduction-band bottom its energy is below zero, so it would form until it had pushed the Fermi level back.", "By this method, the last hole at a charge of +2 is bound hardly more deeply, if at all, than one that traps itself in the perfect crystal, which gains 0.79 eV with its self-interaction avoided. So it may belong or pass to the host, and that charge may not be stable. Only the nearest neighbours are listed, so longer bonds may be left out. HSE06 often makes so wide a gap too narrow, by a few tenths of an eV or, in the widest, by over 2 eV, so levels may lie further from one edge or both than is given, and one just inside the true gap may be missed. The edges' error also passes into the formation energies of charged states, and of those with a shallow or localised carrier.", "With two or more holes, this defect may have a lower structure than the search found, since two O atoms can then bond, and not every pair was tried. So the values that this is likeliest to change aren't given, and the others are for the structures that were found."]}, "run_times": {"this_property": ["Our DFT code, r²SCAN single point, 7 runs: from 13 s (20 atoms, 48 k-points) to 3.2 min (80 atoms, 1 k-point, spin-polarised) on 4 vCPUs, summing to 8.7 min.", "Our DFT code, HSE06 single point with band energies (20 atoms, 30 k-points, bands at 1 k-point): 58 s on 16 vCPUs (AMD EPYC).", "Our DFT code, r²SCAN single point with band energies (20 atoms, 90 k-points, bands at 4 k-points): 18 s on 4 vCPUs (AMD EPYC).", "Our DFT code, r²SCAN DFPT Γ-point phonons, permittivity and Born charges with their ground state (20 atoms, 48 k-points, further k-points of its own for the field's response): 53 s on 16 vCPUs (Intel Xeon).", "pydefect, finite-size charge corrections, 18 runs: 1 to 3 s each on 4 vCPUs, summing to 36 s.", "Its runs, timed or not, include those on the perfect crystal, and any on an element, but not those behind its hull of competing phases."]}}